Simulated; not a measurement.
{"material": "amorphous SiO₂/largely crystalline HfO₂ with an oxide layer of 75% Mo and 25% Dy", "family": "dipole layers between amorphous silica and largely crystalline hafnia", "design": {"dopant": "Mo", "codopant": "Dy", "share": 25}, "added_cations_1e14_per_cm2": {"Dy": 1.81, "Mo": 5.44}, "method": "Learned potentials made this structure. NEP89 quenched the two films, and PET-MAD relaxed them, and then, with every mass set to 25 u, melted the middle of the stack at 5000 K, held it at 3200 K for 4.5 ps, cooled it to 1400 K in 9 ps and then to 100 K, and relaxed it. r²SCAN in our DFT code at 500 eV (PAW, Γ point, dipole correction) then relaxed it for up to 12 steps, towards 0.12 eV/Å. Atoms tagged 0 stayed where the potentials put them, and those tagged 2 moved as one body. The undoped stacks' and crystalline oxides' values were calculated beforehand in our DFT code, with the same PAW files. A threshold shift is the vacuum step of a blank, which is the same stack with a layer of HfO₂, less this stack's. The learned potential is poor for open 4f shells, so it melted Y in place of Dy, and only the DFT relaxation tells the two apart. There Dy is trivalent, with its 4f electrons held in the core, so their levels are left out of the gap.", "check_against_measurements": "This method missed its check: for six elements, differences between mean shifts were 0.32 V off, where 0.25 was allowed and predicting no change gives 0.44. That supports a large change's direction, and not its size. The other quantities are unchecked. Measured with Dy alone, in other stacks: about −0.25 V from a 1 nm cap, of which an unknown share reached the interface (Van Elshocht et al., Journal of Vacuum Science and Technology B 27, 209, 2009). No measured shift was compared for Mo.", "limits": "There is no silicon channel, gate metal or fixed charge, and the layer was put at the interface by hand. The potentials have no explicit long-range electrostatics. PET-MAD's energies favour large dipoles more than r²SCAN's do, so it probably exaggerates differences between layers. The slab's free faces can set its gap. The melt's height is fixed by an assumed volume for each oxide, which the added thickness mostly repeats.", "note": "This is one small glass. Its step scatters from glass to glass by 0.6 to 1.2 V, depending on the layer, so only the mean of many is a prediction. A state's shares are as our DFT code divides it among the atoms, and another division would give other shares.", "caution": "Some of these results are doubtful; see the notes after them.", "zero_of_the_shifts": "The blank only adds HfO₂ to HfO₂, which should shift nothing, yet its vacuum step lies 0.26 ± 0.05 V from that of the stack with no layer, for an unknown cause. So the zero of these shifts is unsure by about that much, and those from the blank were mostly more negative than the measured ones. This layer's mean shift is negative from the blank and positive from the stack with no layer, so the calculation doesn't show which way it moves a threshold.", "threshold_shift_of_all_cells_V": {"mean": -0.153, "standard_error": 0.077, "cells": 123, "mean_from_the_stack_with_no_layer": 0.105}, "r2SCAN": {"vacuum_step_hafnia_less_silica_eV": -1.973, "slab_gap_eV": 1.901, "highest_filled_state_shares": {"O": 0.95, "Si": 0.04, "Hf": 0.0, "Mo": 0.01, "Dy": 0.01}, "lowest_empty_state_shares": {"O": 0.4, "Si": 0.01, "Hf": 0.01, "Mo": 0.58, "Dy": 0.01}, "threshold_shift_V": 0.298, "largest_force_left_eV_per_angstrom": 0.08, "dopants": {"Dy": {"effective_coordination_number": 5.08, "oxygen_bond_angstrom": 2.245, "share_of_its_oxygens_on_Si": 0.42, "share_of_its_oxygens_on_Hf": 0.42}, "Mo": {"effective_coordination_number": 3.93, "oxygen_bond_angstrom": 1.786, "share_of_its_oxygens_on_Si": 0.22, "share_of_its_oxygens_on_Hf": 0.35}}, "Si_O_Si_bridges": 44, "oxygens_on_one_Si": 8, "O_O_bonds": 0}, "structure_from_the_learned_potentials": {"cell_angstrom": [10.5, 10.5, 31.0], "elements": "O O O Si O O O Si Si Si O O O O Si O O O O O O O O O O Si Si O O O Si Si O Si O O Si O O O Si Si Si O Si O O Si O O O O O O O O Si O Si O O Si Si O Si O Si Si O Si O O O Hf O O Hf O O Hf O O O Hf O O Hf Hf Hf O O Hf Hf O O O Hf Hf O O O O O O O Hf O Hf Hf Hf O O O O O O O Hf O O Hf O O Hf O Hf O O O Hf Hf O Hf O O O O O O O O Hf Hf O O O Mo Mo O O O Mo O O O O O O O Mo O O Dy O O Mo Dy O Mo O O O O", "tags": "10011101101011011000001010011010111000100000101001110010001011000011011122122111111212222111221121222212211112121222111122112111111121211222212111111111111111111111111111111", "positions_angstrom": [[6.809, 10.164, 12.313], [8.244, 7.063, 5.323], [1.873, 1.411, 7.142], [2.613, 4.663, 13.877], [1.612, 5.455, 12.864], [2.33, 6.125, 10.3], [1.326, 9.439, 7.411], [7.325, 6.066, 11.203], [0.132, 3.088, 9.526], [7.905, 9.722, 8.618], [5.339, 2.694, 12.407], [9.821, 8.393, 6.601], [7.414, 7.667, 11.399], [8.48, 6.635, 20.401], [4.308, 3.884, 6.531], [0.396, 10.244, 11.51], [3.948, 4.05, 10.716], [9.495, 9.501, 8.948], [7.973, 9.884, 5.407], [5.726, 4.216, 5.808], [7.394, 2.097, 5.675], [3.8, 10.243, 7.636], [8.511, 7.091, 14.599], [7.485, 3.846, 7.724], [7.463, 5.77, 9.629], [7.238, 3.66, 6.111], [0.405, 1.994, 6.891], [9.86, 1.337, 13.218], [5.992, 5.347, 11.726], [1.698, 5.361, 7.878], [4.261, 8.489, 12.53], [2.68, 9.256, 8.259], [1.754, 3.396, 9.414], [1.764, 9.425, 11.352], [10.263, 2.32, 10.885], [7.784, 0.582, 7.737], [1.443, 4.853, 6.347], [3.001, 4.612, 5.837], [4.106, 4.762, 13.321], [8.394, 4.509, 5.333], [8.338, 4.94, 8.582], [3.43, 1.327, 7.532], [1.965, 6.646, 8.817], [0.536, 7.417, 8.874], [6.589, 9.046, 11.186], [4.382, 4.26, 8.135], [9.58, 4.326, 9.47], [0.031, 8.687, 8.004], [7.431, 8.528, 7.58], [2.365, 9.559, 9.848], [3.082, 9.678, 12.415], [5.031, 8.63, 11.109], [0.649, 3.451, 6.254], [0.347, 5.81, 5.544], [6.947, 9.814, 9.845], [4.195, 2.248, 6.444], [9.213, 5.822, 5.859], [9.158, 5.789, 7.486], [4.918, 4.165, 12.018], [9.852, 1.128, 6.011], [2.473, 4.873, 15.52], [0.438, 1.319, 11.949], [8.248, 0.815, 6.183], [3.086, 7.684, 8.198], [8.273, 8.459, 6.164], [10.147, 2.132, 8.287], [2.137, 6.609, 11.835], [3.426, 3.462, 9.328], [3.798, 1.894, 9.004], [6.346, 9.977, 13.875], [1.23, 7.931, 11.74], [3.526, 7.078, 12.516], [9.099, 1.013, 23.402], [5.175, 9.849, 24.102], [6.616, 4.554, 20.273], [3.901, 2.707, 25.3], [5.374, 6.17, 23.79], [9.555, 7.932, 22.732], [5.251, 6.654, 21.54], [9.516, 1.62, 20.922], [8.949, 1.778, 15.733], [6.213, 7.323, 19.224], [10.162, 5.455, 21.812], [2.795, 7.732, 25.046], [4.601, 9.282, 20.781], [1.007, 4.383, 23.607], [5.268, 2.636, 23.76], [7.729, 0.97, 24.938], [0.337, 6.379, 23.59], [0.746, 5.484, 19.61], [2.526, 8.63, 15.048], [5.076, 9.036, 18.784], [2.555, 4.386, 24.909], [3.356, 9.687, 25.495], [8.768, 3.733, 23.089], [7.402, 6.543, 22.777], [10.436, 2.581, 23.866], [6.035, 0.364, 21.252], [5.974, 8.118, 24.591], [6.823, 5.957, 25.287], [3.761, 4.29, 23.264], [6.289, 4.355, 23.383], [7.493, 1.774, 21.047], [8.689, 9.491, 24.9], [1.1, 8.327, 24.137], [10.456, 7.086, 20.491], [10.374, 10.327, 21.369], [3.357, 7.528, 21.15], [8.209, 4.855, 21.456], [7.95, 7.591, 24.461], [5.552, 0.958, 19.224], [9.097, 2.64, 25.419], [8.978, 3.508, 19.909], [1.424, 2.716, 25.472], [1.525, 6.141, 25.351], [1.079, 0.724, 23.931], [8.168, 1.048, 18.594], [6.915, 7.79, 21.088], [0.362, 2.709, 21.853], [3.362, 5.416, 20.57], [10.186, 9.82, 23.338], [3.828, 7.76, 23.388], [6.517, 9.244, 22.497], [1.055, 10.079, 19.457], [6.112, 0.027, 25.677], [3.782, 2.115, 19.67], [9.667, 8.805, 19.184], [4.82, 2.103, 21.417], [3.799, 7.453, 19.126], [1.698, 4.557, 21.441], [6.872, 2.694, 19.256], [5.353, 8.615, 13.73], [7.861, 4.283, 24.785], [1.299, 9.46, 17.521], [6.392, 0.908, 23.373], [1.739, 6.581, 22.07], [4.997, 3.54, 18.775], [6.622, 2.722, 25.268], [9.253, 6.016, 24.797], [3.778, 0.91, 23.424], [3.98, 5.998, 25.309], [5.018, 5.638, 19.434], [2.654, 1.106, 25.07], [6.767, 9.244, 17.536], [9.755, 4.69, 14.7], [0.133, 1.39, 19.263], [5.922, 4.218, 16.37], [8.42, 5.497, 14.073], [7.192, 9.576, 20.07], [1.988, 1.596, 12.058], [6.827, 4.773, 14.87], [8.313, 9.799, 18.224], [8.489, 5.456, 12.201], [7.842, 9.904, 14.555], [3.97, 9.607, 17.114], [7.213, 3.423, 17.326], [2.339, 3.051, 14.032], [2.827, 0.388, 19.426], [2.123, 3.165, 20.106], [9.402, 0.458, 14.801], [2.743, 2.816, 17.7], [1.56, 8.413, 20.459], [0.435, 3.476, 18.656], [5.289, 5.612, 17.232], [0.557, 3.096, 16.398], [2.239, 3.005, 16.015], [3.786, 1.457, 13.249], [4.652, 3.182, 15.839], [2.444, 9.856, 16.195], [5.372, 0.573, 14.435], [0.533, 10.384, 15.131], [9.187, 9.869, 16.742], [2.71, 1.163, 15.557]]}, "structure_after_r2SCAN": {"cell_angstrom": [10.5, 10.5, 31.0], "elements": "O O O Si O O O Si Si Si O O O O Si O O O O O O O O O O Si Si O O O Si Si O Si O O Si O O O Si Si Si O Si O O Si O O O O O O O O Si O Si O O Si Si O Si O Si Si O Si O O O Hf O O Hf O O Hf O O O Hf O O Hf Hf Hf O O Hf Hf O O O Hf Hf O O O O O O O Hf O Hf Hf Hf O O O O O O O Hf O O Hf O O Hf O Hf O O O Hf Hf O Hf O O O O O O O O Hf Hf O O O Mo Mo O O O Mo O O O O O O O Mo O O Dy O O Mo Dy O Mo O O O O", "tags": "10011101101011011000001010011010111000100000101001110010001011000011011122122111111212222111221121222212211112121222111122112111111121211222212111111111111111111111111111111", "positions_angstrom": [[6.906, 10.153, 12.413], [8.244, 7.063, 5.323], [1.873, 1.411, 7.142], [2.599, 4.797, 13.935], [1.606, 5.553, 12.893], [2.333, 6.157, 10.315], [1.326, 9.439, 7.411], [7.291, 6.048, 11.223], [0.119, 3.082, 9.535], [7.905, 9.722, 8.618], [5.185, 2.678, 12.49], [9.821, 8.393, 6.601], [7.326, 7.646, 11.452], [8.4, 7.013, 20.718], [4.308, 3.884, 6.531], [0.427, 10.331, 11.477], [3.926, 4.054, 10.71], [9.495, 9.501, 8.948], [7.973, 9.884, 5.407], [5.726, 4.216, 5.808], [7.394, 2.097, 5.675], [3.8, 10.243, 7.636], [8.746, 7.301, 14.476], [7.485, 3.846, 7.724], [7.479, 5.774, 9.649], [7.238, 3.66, 6.111], [0.405, 1.994, 6.891], [9.734, 1.273, 13.253], [5.982, 5.278, 11.73], [1.698, 5.361, 7.878], [4.245, 8.606, 12.571], [2.68, 9.256, 8.259], [1.745, 3.391, 9.427], [1.768, 9.478, 11.35], [10.236, 2.347, 10.913], [7.784, 0.582, 7.737], [1.443, 4.853, 6.347], [3.001, 4.612, 5.837], [4.07, 4.833, 13.317], [8.394, 4.509, 5.333], [8.338, 4.94, 8.582], [3.43, 1.327, 7.532], [1.965, 6.646, 8.817], [0.536, 7.417, 8.874], [6.612, 9.089, 11.249], [4.382, 4.26, 8.135], [9.58, 4.327, 9.465], [0.031, 8.687, 8.004], [7.431, 8.528, 7.58], [2.388, 9.579, 9.852], [3.038, 9.763, 12.452], [5.028, 8.794, 11.169], [0.649, 3.451, 6.254], [0.347, 5.81, 5.544], [7.012, 9.818, 9.898], [4.195, 2.248, 6.444], [9.213, 5.822, 5.859], [9.158, 5.789, 7.486], [4.856, 4.154, 12.036], [9.852, 1.128, 6.011], [2.479, 5.166, 15.561], [0.353, 1.362, 12.026], [8.248, 0.815, 6.183], [3.086, 7.684, 8.198], [8.273, 8.459, 6.164], [10.147, 2.132, 8.287], [2.145, 6.679, 11.837], [3.417, 3.458, 9.322], [3.798, 1.894, 9.004], [6.348, 10.058, 13.953], [1.224, 7.99, 11.738], [3.53, 7.18, 12.514], [8.974, 1.391, 23.71], [5.05, 10.228, 24.411], [6.533, 4.922, 20.583], [3.776, 3.085, 25.609], [5.249, 6.548, 24.098], [9.426, 8.314, 23.048], [5.149, 7.044, 21.838], [9.428, 2.001, 21.217], [8.813, 2.106, 15.684], [6.155, 7.646, 19.522], [10.065, 5.828, 22.122], [2.67, 8.111, 25.355], [4.461, 9.66, 21.056], [0.882, 4.761, 23.916], [5.143, 3.015, 24.068], [7.604, 1.348, 25.247], [0.212, 6.758, 23.898], [0.64, 5.843, 19.907], [2.52, 9.057, 15.32], [5.029, 9.373, 19.081], [2.43, 4.764, 25.218], [3.231, 10.066, 25.804], [8.645, 4.111, 23.397], [7.283, 6.919, 23.084], [10.311, 2.959, 24.175], [5.902, 0.746, 21.545], [5.849, 8.497, 24.9], [6.698, 6.336, 25.596], [3.636, 4.668, 23.573], [6.164, 4.734, 23.691], [7.396, 2.104, 21.311], [8.564, 9.87, 25.209], [0.975, 8.706, 24.446], [10.373, 7.441, 20.789], [10.276, 10.7, 21.675], [3.252, 7.906, 21.43], [8.132, 5.223, 21.742], [7.825, 7.97, 24.77], [5.428, 1.37, 19.526], [8.972, 3.018, 25.728], [8.897, 3.878, 20.224], [1.299, 3.094, 25.781], [1.4, 6.52, 25.659], [0.954, 1.102, 24.24], [8.036, 1.424, 18.843], [6.822, 8.16, 21.382], [0.267, 3.074, 22.171], [3.261, 5.794, 20.884], [10.061, 10.198, 23.647], [3.703, 8.138, 23.697], [6.396, 9.624, 22.777], [0.936, 10.453, 19.731], [5.987, 0.405, 25.986], [3.672, 2.51, 19.973], [9.521, 9.23, 19.453], [4.697, 2.48, 21.729], [3.743, 7.797, 19.418], [1.605, 4.93, 21.76], [6.769, 3.072, 19.537], [5.325, 8.708, 13.783], [7.736, 4.662, 25.094], [1.194, 9.819, 17.809], [6.267, 1.287, 23.682], [1.606, 6.979, 22.355], [4.902, 3.931, 19.106], [6.497, 3.101, 25.577], [9.128, 6.394, 25.106], [3.653, 1.289, 23.733], [3.855, 6.376, 25.617], [4.929, 5.995, 19.741], [2.529, 1.485, 25.379], [6.668, 9.576, 17.776], [9.802, 4.849, 14.7], [0.016, 1.778, 19.548], [5.941, 4.624, 16.604], [8.467, 5.684, 14.117], [6.996, 9.933, 20.3], [1.85, 1.73, 12.34], [6.886, 5.19, 15.123], [8.198, 10.185, 18.454], [8.444, 5.476, 12.26], [7.805, 10.043, 14.728], [3.867, 9.977, 17.468], [7.166, 3.806, 17.622], [2.317, 3.221, 14.264], [2.668, 0.817, 19.725], [2.004, 3.556, 20.397], [9.326, 0.674, 14.968], [2.701, 3.273, 17.97], [1.464, 8.768, 20.683], [0.39, 3.84, 18.915], [5.285, 5.979, 17.498], [0.55, 3.469, 16.638], [2.239, 3.386, 16.258], [3.668, 1.54, 13.476], [4.663, 3.59, 16.078], [2.373, 10.235, 16.511], [5.35, 0.642, 14.501], [0.485, 10.798, 15.438], [9.062, 10.275, 16.966], [2.731, 1.521, 15.918]]}, "notes_on_the_results": {"known_limit": "Where our DFT code holds a lanthanide's 4f shell in the core, it uses pslibrary's PAW files with an added f projector. That projector was set by agreement with VASP, so a repeat in VASP isn't wholly independent. "}, "run_times": ["melt and quench of 2 cells with the learned potential PET-MAD, 64 runs (173 atoms): 3,286 to 8,444 s each on 4 vCPUs (AMD EPYC, Intel Xeon).", "r²SCAN relaxation in our DFT code, 126 runs (173 atoms): 131 to 970 s each on 16 vCPUs (AMD EPYC, Intel Xeon).", "HSE06 single point in our DFT code, 4 runs (173 atoms): 811 to 1,374 s each on 16 vCPUs (AMD EPYC, Intel Xeon)."]}